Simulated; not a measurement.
{"formula": "K2Cu(SeO3)2", "space_group": "C2/m", "property": "magnetic ground state among collinear orders", "method": {"name": "r²SCAN+U (U = 3 eV on Cu)", "program": "dft", "known_error": "It can choose the wrong order, or give one to a crystal that really has none, and on three antiferromagnets of divalent Cu in our tests, r²SCAN with a U made the strongest coupling 1.3 to 1.9 times the measured one. Its competing phases and elements may have used any of our builds. Put on one zero, their energies agreed within 0.13 meV per atom in nine of ten, but about one magnetic run in fifty ended in another state."}, "notes": ["The moments are spins alone, and a site's is that within a sphere whose radius is about 0.4 of its atom's shortest bond.", "A label such as O2 counts that element's sites, in the structure's order.", "In our tests on ten oxides and oxychlorides of divalent Cu, the gap in r²SCAN with a U missed measured ones by 0.4 eV on average, and was from 1.0 too narrow to 0.4 too wide."], "caution": "Some of these results are doubtful; see the notes after them.", "structure": {"cell": {"a": 9.982, "b": 5.358, "c": 6.847, "beta": 114.99}, "sites": [["K", "4i", 0.1858, 0, 0.5802], ["Cu", "2a", 0, 0, 0], ["Se", "4i", 0.3763, 0, 0.1121], ["O", "4i", 0.2831, 0, 0.2655], ["O", "8j", -0.0056, 0.2508, 0.2102]], "relaxed_in": "r²SCAN+U (U = 3 eV on Cu)", "starting_structure": "a guess, made by putting other elements into another crystal's structure, and relaxing or resizing it with learned potentials"}, "values": {"magnetic_order": "antiferromagnetic", "kind_of_order_is_decided_in_this_method": true, "net_moment_μB_per_formula_unit": 0.0, "site_moments_μB": {"Cu": [0.71, -0.71], "O2": [0.06, -0.06]}, "list_of_orders": [{"order": "the ground state's order (spins opposed in all of the Cu–Cu pairs at 5.36 Å, half at 5.66 Å and all at 6.85 Å)", "energy_meV_per_magnetic_atom": -10.0}, {"order": "spins opposed in all of the Cu–Cu pairs at 5.36 Å, half at 5.66 Å and none at 6.85 Å", "energy_meV_per_magnetic_atom": -10.0}, {"order": "parallel spins", "energy_meV_per_magnetic_atom": 0}, {"order": "spins opposed in none of the Cu–Cu pairs at 5.36 Å, none at 5.66 Å and all at 6.85 Å", "energy_meV_per_magnetic_atom": 0.0}]}, "ground_state": {"method": "r²SCAN+U", "program": "dft", "energy_above_hull_meV_per_atom": 0}, "notes_on_the_results": {"notes": ["By their coarse meshes of k-points, the list's energies can be several meV off.", "Spins are opposed in all of the Cu–Cu pairs at 5.36 Å and in half at 5.66 Å. The spins form alternating (1 1 −1) layers, 4.2 Å apart.", "This is the lowest state found from seven collinear starts. The list's distances and energies, per Cu, are from rougher runs with fewer k-points, on the structure relaxed from parallel spins. With the full k-points, and relaxed only where that promised a gain, this state lies 10.0 meV per Cu below parallel spins. Relaxing this order promised next to no gain, so its structure is the one to which the parallel start relaxed. The list leaves out further states, from +0.7 up.", "The electrons with a U may settle in several states, and this is the lowest that a search found in this cell."]}}